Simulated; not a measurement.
{"formula": "BiCdSe2I", "space_group": "C2/m", "property": "refractive index and optical absorption", "method": {"name": "r²SCAN with spin–orbit coupling, by independent particles, with the shift that would give HSE06's gap without the coupling, and without excitons, local fields or phonons", "program": "dft", "known_error": "In our tests it missed 15 measured gaps of compounds of Tl, Pb or Bi by 0.4 eV on average, mostly too low, and eight refractive indices were 4% too high."}, "notes": ["Each transition is smeared by 0.1 eV, which limits how well an onset is placed.", "The remaining notes are on the crystal's structure and ground state.", "Without spin–orbit coupling, the gap in r²SCAN+rVV10 of a compound of Pb, Bi or Po can be far wider than the real one, as it is in PbTe and Bi₂Te₃.", "With spin–orbit coupling a gap in r²SCAN+rVV10 is usually too narrow, so it needn't be nearer the real one than the gap without."], "caution": "Some of these results are doubtful; see the notes after them.", "structure": {"cell": {"a": 13.636, "b": 4.193, "c": 10.19, "beta": 91.44}, "sites": [["Bi", "4i", 0.2846, 0, 0.1874], ["Cd", "2a", 0, 0, 0], ["Cd", "2c", 0, 0, 0.5], ["Se", "4i", 0.0795, 0, 0.7582], ["Se", "4i", 0.3578, 0, 0.9419], ["I", "4i", 0.3602, 0, 0.5754]], "relaxed_in": "r²SCAN+rVV10", "starting_structure": "a calculated one from the Materials Project"}, "values": {"refractive_index_at_long_wavelengths": 3.21, "electronic_permittivity": 10.3, "refractive_index_at_589_nm": 4.13, "refractive_index_at_589_nm_by_polarisation": {"at 34° from c": 3.6, "at 35° from a": 4.16, "along b": 4.59}, "birefringence_at_long_wavelengths": 0.394, "birefringence_at_589_nm": 0.994, "abbe_number": null, "onset_of_direct_absorption_at_1_per_μm_eV": 1.7, "onset_above_band_gap_eV": 0.11, "onset_of_direct_absorption_at_10_per_μm_eV": 2.06, "direct_absorption_at_589_nm_per_μm": 12, "efficiency_of_an_ideal_solar_cell_0.5_μm_thick_by_direct_absorption_percent": 26.9}, "ground_state": {"method": "r²SCAN+rVV10", "program": "dft", "energy_above_hull_meV_per_atom": 3, "magnetic_order": "none"}, "notes_on_the_results": {"notes": ["Every transition is moved up by 0.32 eV, which without the coupling would make the least direct gap 2.07 eV, as in HSE06. The coupling narrows r²SCAN's least direct gap by 0.41 eV, to 1.33 eV, which the shift makes 1.66 eV. It narrows r²SCAN's band gap by 0.44 eV, and the same change turns the 2.03 eV in HSE06 into 1.59 eV.", "The absorption at 589 nm is rough: near that height above the edge, a sum on this k-mesh without the coupling is up to 20% off the converged absorption. The absorption that is given below without the coupling is the converged one.", "Some polarisation reaches 1 per μm at 1.68 eV, and at 1.81 eV all of them do, a spread of 0.13 eV. The first polarisation lies at 40° from c and the last at 37° from a, 89° apart.", "Up to 9 eV, the mean ε₂, smoothed, has a peak of 14 at 4.1 eV.", "Light of 589 nm lies above the direct gap, so the index there is the real part of a complex one, which we haven't tested and which can change fast with the wavelength. The mean index rises by 0.0211 from 656 to 486 nm, for an Abbe number of 148.9, which doesn't count, since the crystal absorbs at or near those wavelengths.", "Sunlight (AM1.5G) offers 25.7 mA/cm² above the band gap of 1.59 eV, of which a film 500 nm thick on a mirror, with no reflection at its front, absorbs 22.6 by direct transitions. With only the radiative loss of a perfect absorber with that gap, a film's efficiency would be 26.9%.", "Without the coupling, by the same functional and shift, absorption would reach 1 per μm at 2.27 eV, which is 0.24 eV above its band gap of 2.03 eV; the spread between polarisations would be 0.22 eV; at 589 nm the absorption would be 0.03 per μm and the index 3.65; a film's efficiency would be 15.8%."]}, "run_times": {"this_property": ["r²SCAN single point, 2 runs (10 atoms): 11 s (40 k-points) and 20 s (144 k-points) on 4 vCPUs (AMD EPYC).", "r²SCAN single point with band energies (10 atoms, 40 k-points, bands at 78 k-points): 12 s on 16 vCPUs (AMD EPYC).", "r²SCAN single point with band energies, 2 runs (10 atoms, 40 k-points): 15 s (bands at 10 k-points) and 30 s (bands at 51 k-points) on 4 vCPUs (AMD EPYC).", "HSE06 single point with band energies (10 atoms, 48 k-points, bands at 6 k-points): 41 s on 16 vCPUs (AMD EPYC).", "r²SCAN+SOC single point with band energies (10 atoms, 40 k-points, with a search for the band edges over many further k-points): 19 s on 16 vCPUs (AMD EPYC).", "r²SCAN+SOC single point with independent-particle optics (10 atoms, 48 k-points, 1,296-point k-mesh for the optics, 104 empty bands): 26 min on 32 vCPUs (AMD EPYC).", "r²SCAN single point with independent-particle optics (10 atoms, 48 k-points, 1,296-point k-mesh for the optics, 52 empty bands): 2.1 min on 16 vCPUs (AMD EPYC).", "r²SCAN single point with independent-particle optics (10 atoms, 60 k-points, 52 empty bands): 11 min on 4 vCPUs (AMD EPYC).", "Together these used 16 vCPU-hours."]}}